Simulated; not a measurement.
{"formula": "LaOsSi3", "space_group": "I4mm", "property": "relaxed structure and formation energy", "method": {"name": "r²SCAN", "program": "dft", "known_error": "On alloys and other crystals with few anions or none in our tests, it missed measured formation enthalpies by 0.05 eV per atom and volumes by 1.5% on average. Its competing phases and elements may have used one too. Put on one zero, their energies agreed within 0.13 meV per atom in nine of ten, but about one magnetic run in fifty ended in another state."}, "notes": ["A learned potential took the relaxation's first steps, and DFT finished it. No distortion of lower symmetry was looked for, except any that an order of spins or orbitals brings, so the crystal may be unstable against one.", "The values with spin–orbit coupling rest on a further run, with no atom moved. All the others leave it out.", "The hull is built from a list of measured and predicted phases of these elements, in the same method. Most of those were relaxed by a learned potential and then loosely by DFT, which in a few left the potential's cell as it was.", "In our tests the cohesive energies of 22 transition metals missed by 0.4 eV per atom on average, and a compound carries its elements' errors in proportion.", "The states at the Fermi level are averaged over about 0.1 eV.", "A label such as Si1 counts that element's sites, in the structure's order.", "The formation energy is relative to double hcp La, hcp Os and diamond Si.", "Our list of phases has no other structure of this formula, so none was compared."], "structure": {"cell": {"a": 4.284, "c": 9.995}, "sites": [["La", "2a", 0, 0, 0], ["Os", "2a", 0, 0, 0.3427], ["Si", "2a", 0, 0, 0.5785], ["Si", "4b", 0, 0.5, 0.2379]], "relaxed_in": "r²SCAN", "before_relaxation": {"source": "a calculated one from the Materials Project", "space_group": "I4mm", "cell": {"a": 4.286, "c": 9.98}, "sites": [["La", "2a", 0, 0, 0], ["Os", "2a", 0, 0, 0.3432], ["Si", "2a", 0, 0, 0.5793], ["Si", "4b", 0, 0.5, 0.2381]]}}, "values": {"formation_energy_eV_per_atom": -0.669, "energy_above_hull_meV_per_atom": 3, "cohesive_energy_eV_per_atom": 5.88, "band_gap_eV": 0.0, "states_at_fermi_level_per_eV_per_atom": 0.37, "unenhanced_sommerfeld_coefficient_mJ_per_K2_per_mol_of_atoms": 0.87, "density_g_per_cm3": 7.48, "volume_Å3_per_atom": 18.35, "magnetic_order": "none", "formation_energy_with_spin_orbit_eV_per_atom": -0.662, "band_gap_with_spin_orbit_eV": 0.0, "states_at_fermi_level_with_spin_orbit_per_eV_per_atom": 0.39, "dimensions_of_bonding": 3, "is_polar": true, "nearest_neighbours_Å": {"Os–Si": 2.36, "La–Si": 3.13}, "neighbours": {"La": "12 Si (4 at 3.13, 4 at 3.20 and 4 at 3.38 Å) and 5 Os (4 at 3.41 and 1 at 3.43 Å)", "Os": "5 Si (1 at 2.36 and 4 at 2.38 Å) and 5 La (4 at 3.41 and 1 at 3.43 Å)", "Si1": "1 Os at 2.36 Å, 4 Si at 2.67 Å and 4 La at 3.13 Å", "Si2": "2 Os at 2.38 Å (128° apart), 2 Si at 2.67 Å and 4 La (2 at 3.20 and 2 at 3.38 Å) [4 more Si at 3.03 Å]"}, "lowest_mixture_of_other_formulas": [{"formula": "LaOsSi2", "space_group": "P2_1/m", "share_of_atoms": 0.4, "formation_energy_eV_per_atom": -0.79, "structure_is_by_analogy": true}, {"formula": "LaSi2", "space_group": "I4_1/amd", "share_of_atoms": 0.3, "formation_energy_eV_per_atom": -0.705, "structure_is_from": "the Materials Project"}, {"formula": "OsSi2", "space_group": "Cmce", "share_of_atoms": 0.3, "formation_energy_eV_per_atom": -0.479, "structure_is_from": "the Materials Project"}], "energy_above_that_mixture_meV_per_atom": 3}, "notes_on_the_results": {"notes": ["The relaxed crystal is itself among the listed phases, one from the Materials Project, and the Materials Project or the COD lists a sample in its space group.", "No lower state came from starting with parallel or opposed spins."]}, "run_times": {"relaxation_and_ground_state": ["r²SCAN single point, 11 runs: from 5 s (5 atoms, 400 k-points, light settings) to 20 s (10 atoms, 216 k-points, spin-polarised, light settings) on 4 vCPUs (AMD EPYC), summing to 1.8 min.", "r²SCAN single point (10 atoms, 256 k-points, spin-polarised, light settings): 9 s on 16 vCPUs (AMD EPYC).", "r²SCAN relaxation (5 atoms, 400 k-points, 5 steps): 12 s on 4 vCPUs (AMD EPYC).", "r²SCAN single point with band energies (5 atoms, 512 k-points, bands at 210 k-points): 19 s on 4 vCPUs (AMD EPYC).", "r²SCAN single point with density of states (5 atoms, 243 k-points, 1,944-point k-mesh for the density of states): 13 s on 4 vCPUs (AMD EPYC).", "r²SCAN+SOC single point with density of states (5 atoms, 243 k-points, 1,944-point k-mesh for the density of states): 13 s on 16 vCPUs (AMD EPYC).", "Together these used 16 vCPU-minutes."]}}